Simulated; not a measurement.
{"formula": "Ni4B3", "space_group": "C2/c", "property": "plasma frequency and Fermi velocity", "method": {"name": "r²SCAN", "program": "The DFT code and BoltzTraP2 26.3.1", "known_error": "In our tests on 28 metals, its plasma frequencies missed the measured ones by 13% in the median and were mostly too high, most of all in the magnets Fe and FeSn, at 1.7 and 2.6 times the measured."}, "notes": ["BoltzTraP2 interpolated the bands from 1357 irreducible k-points. The sums over the Fermi surface are at 300 K, without spin–orbit coupling. The plasma frequency is Drude's, unscreened. All electrons are taken to have one mean free path λ, which isn't calculated. Correlations that make electrons heavier are left out."], "caution": "Some of these results are doubtful; see the notes after them.", "structure": {"cell": {"a": 6.302, "b": 4.856, "c": 7.795, "beta": 101.69}, "sites": [["Ni", "8f", 0.0455, 0.2479, 0.4959], ["Ni", "8f", 0.207, 0.4287, 0.7914], ["B", "4e", 0, 0.9191, 0.25], ["B", "8f", 0.2353, 0.0759, 0.9399]], "relaxed_in": "r²SCAN", "starting_structure": "a measured one from the Crystallography Open Database"}, "values": {"plasma_frequency_eV": 2.97, "rms_fermi_velocity_1e5_m_per_s": 2.68, "resistivity_times_mean_free_path_1e-16_ohm_m2": 16.5, "lowest_plasma_frequency_eV": 2.7, "highest_plasma_frequency_eV": 3.26, "resistivity_times_mean_free_path_along_best_axis_1e-16_ohm_m2": 14.8, "resistivity_times_mean_free_path_along_worst_axis_1e-16_ohm_m2": 19.4}, "ground_state": {"method": "r²SCAN", "program": "dft", "energy_above_hull_meV_per_atom": 0, "magnetic_order": "none"}, "notes_on_the_results": {"notes": ["The plasma frequency is 3.26 eV at 37° from c, 2.93 at 37° from the normal to the bc plane and 2.70 along b, with a root mean square of 2.97.", "The resistivity times λ is 14.8 × 10⁻¹⁶ Ω m² at 9° from c, 15.9 at 9° from the normal to the bc plane and 19.4 along b, with a harmonic mean of 16.5.", "A check of the slopes at some points suggests that the interpolation makes the plasma frequency about 3% too low."]}, "run_times": {"this_property": ["r²SCAN single point with band energies, 6 runs (14 atoms, 400 k-points): from 10 s (bands at 199 k-points) to 43 s (bands at 678 k-points) on 16 vCPUs, summing to 2.2 min.", "BoltzTraP2, band interpolation and Boltzmann transport, 3 runs (14 atoms): from 3 s (5 bands, 199 irreducible k-points) to 9 s (6 bands, 1,357 irreducible k-points) on 4 vCPUs (AMD EPYC), summing to 15 s.", "Together these used 36 vCPU-minutes."]}}